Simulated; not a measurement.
{"formula": "Cs3OsH7", "space_group": "Fmm2", "property": "Mössbauer parameters", "of": {"nucleus": "189Os"}, "method": {"name": "r²SCAN", "program": "dft", "known_error": "These runs use's own PAW data, which differ from the ground state's."}, "notes": ["The parameters are for atoms at rest. Velocities are for the γ ray of 36.2 keV. The coupling is eQVzz, for the ground level's tabulated quadrupole moment Q of +860 mb (Stone, IAEA, INDC(NDS)-0833, 2021).", "The isomer shift is against a source of ¹⁸⁹Ir, from the density at the nucleus by a straight line that is fitted to the measured shifts of 5 sites. So few sites, none of them in an alloy, make the known error itself unsure, and three of them are complex ions, which we calculated in salts of our own choice. We haven't compared this nucleus's calculated couplings with measured ones.", "Spin–orbit coupling is left out, which can move the gradients at and beside Os. In our tests it moved some heavy elements' by next to nothing, and Bi's in Bi₂Se₃ by over half.", "The remaining notes are on the crystal's structure and ground state.", "The gap in r²SCAN is typically 20 to 30% too narrow, by our tests.", "With spin–orbit coupling a gap in r²SCAN is usually too narrow, so it needn't be nearer the real one than the gap without."], "values": {"sites": {"Os": {"isomer_shift_mm_per_s": 0.05, "quadrupole_coupling_mm_per_s": -9.85, "Vzz_1e21_V_per_m2": -13.8, "asymmetry": 0.1, "Vzz_axis": "along b (towards a neighbouring H)"}}}, "structure": {"cell": {"a": 9.026, "b": 9.778, "c": 8.857}, "sites": [["Cs", "4a", 0, 0, 0], ["Cs", "8b", 0.25, 0.25, 0.2393], ["Os", "4a", 0, 0, 0.4844], ["H", "4a", 0, 0, 0.675], ["H", "8c", 0, 0.1774, 0.485], ["H", "8d", 0.106, 0, 0.3307], ["H", "8d", 0.1783, 0, 0.539]], "relaxed_in": "r²SCAN", "starting_structure": "a calculated one from the Alexandria database"}, "ground_state": {"method": "r²SCAN", "program": "dft", "energy_above_hull_meV_per_atom": 0, "magnetic_order": "none"}, "notes_on_the_results": {"notes": ["By Löwdin's projections in the DFT code, Os's d orbitals hold 7.10 electrons, and dxy + dx²−y² − (dxz + dyz)/2 − dz² is −0.55, with z along the axis of Vzz. These counts move charge from anions to cations, so they compare only between sites with like neighbours, and to about 0.03 electron. A positive imbalance makes Vzz more positive, but uneven p orbitals, which aren't counted, often outweigh it."]}, "run_times": {"this_property": ["r²SCAN single point with electric field gradients (11 atoms, 6×6×6 k-mesh): 36 s on 4 vCPUs (Intel Xeon).", "r²SCAN single point (11 atoms, 6×6×6 k-mesh): 9 s on 4 vCPUs (AMD EPYC).", "Together these used 3.0 vCPU-minutes."]}}